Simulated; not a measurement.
{"formula": "C8H8O2", "space_group": "P2_1/c", "property": "point defect", "of": {"defect": "H vacancy", "site": ["H", "4e", 0.3891, 0.6691, 0.6791]}, "method": {"name": "r²SCAN+rVV10 supercell at one k-point, searched from several starting structures in PBEsol, corrected for its size, and set against HSE06's band edges", "program": "VASP 6.6.1, with our DFT code for the band edges and the permittivity, and pydefect 0.10.1 for the correction"}, "notes": ["The remaining notes are on the crystal's structure and ground state.", "In a crystal of molecules, the gap in r²SCAN+rVV10 was typically 35 to 45% narrower than by G₀W₀ in our tests."], "caution": "Some of these results are doubtful; see the notes after them.", "structure": {"cell": {"a": 7.35, "b": 8.375, "c": 10.634, "beta": 93.59}, "sites": [["C", "4e", 0.1128, 0.1724, 0.3382], ["C", "4e", 0.1567, 0.0202, 0.3786], ["C", "4e", 0.1624, 0.1965, 0.9147], ["C", "4e", 0.2496, 0.5066, 0.996], ["C", "4e", 0.2574, 0.2208, 0.0315], ["C", "4e", 0.2855, 0.6715, 0.0369], ["C", "4e", 0.2988, 0.1256, 0.5715], ["C", "4e", 0.3763, 0.7026, 0.1647], ["H", "4e", 0.0399, 0.1925, 0.2479], ["H", "4e", 0.1162, 0.581, 0.8201], ["H", "4e", 0.1652, 0.5343, 0.4275], ["H", "4e", 0.2953, 0.1187, 0.0902], ["H", "4e", 0.2977, 0.6513, 0.2387], ["H", "4e", 0.3692, 0.1085, 0.6631], ["H", "4e", 0.3891, 0.6691, 0.6791], ["H", "4e", 0.5117, 0.6478, 0.1725], ["O", "4e", 0.1147, 0.0512, 0.872], ["O", "4e", 0.24, 0.7164, 0.4665]], "relaxed_in": "r²SCAN+rVV10", "starting_structure": "a measured one from the Crystallography Open Database"}, "values": {"host_band_gap_eV": 3.69, "stable_charges": [1, 0, -1], "transition_levels": [{"charges": "+1/0", "above_valence_band_eV": 1.24, "below_conduction_band_eV": 2.45}, {"charges": "0/-1", "above_valence_band_eV": 1.9, "below_conduction_band_eV": 1.79}], "formation_energy_with_fermi_level_at_valence_band_top_eV": {"+1": 0.54, "0": 1.78, "-1": 3.69}, "formation_energy_with_fermi_level_in_mid_gap_eV": 1.78, "growth_for_these_energies": {"chemical_potentials_from_elements_at_0_K_eV": {"H": -0.32}, "in_equilibrium_with": ["the phases into which the crystal would decompose, in its place", "elemental C", "solid CH₄ from the Materials Project"]}, "unpaired_electrons": {"+1": 0, "0": 1, "-1": 0}, "capture_of_a_carrier": {"charge_before": -1, "captures": "hole", "zero_phonon_line_eV": 1.9, "relaxation_energy_eV": 0.62, "mean_phonon_energy_meV": 59, "huang_rhys_factor": null, "classical_barrier_to_nonradiative_capture_eV": 0.66, "emission_peak_if_radiative_eV": 1.28, "emission_width_at_300_K_eV": 0.5}}, "ground_state": {"method": "r²SCAN+rVV10", "program": "our DFT code", "energy_above_hull_meV_per_atom": 169, "magnetic_order": "none"}, "notes_on_the_results": {"notes": ["Charges from +3 to −1 were calculated, in a supercell of 144 atoms whose images lie 11.1 Å apart. There, at one mean-value k-point, away from Γ, VASP relaxed 13 defect structures with PBEsol, and then, with r²SCAN+rVV10, the best at each charge that the defect held. A relaxation stops, often at its first step in the second functional, once it is predicted to gain under 4 meV more in the first or 8 meV in the second, and that gain is counted. One that runs out of steps may have up to 50 meV left. The size correction (after Kumagai and Oba) uses a static permittivity of 2.7 to 4.7 by axis. Of two sites it is on the one that is lowest at a charge of +1, by 1.32 eV in PBEsol. Its other charges were started only there, and on another site its levels may differ. Of the eight sites that H has, only three were calculated.", "Aligned by the mean electrostatic potential, HSE06's valence-band top lies 0.36 eV below r²SCAN+rVV10's, and its conduction-band bottom 0.40 eV above r²SCAN+rVV10's, whose gap is 2.93 eV with the supercell's settings. Unless it is said below, a deep level stays put while those edges move, so its depth changes by that edge's shift.", "At a charge of +1, one H atom nearby moves 2.9 Å, into the empty site (so that the vacancy is then on that atom's site), and then has 1 C at 1.09 Å, and 4 atoms have between them formed 1 H–O bond of 1.06 Å and 1 C–C bond of 1.58 Å. At a charge of 0, with one unpaired electron and 59% of the atoms' spin on three C, one H atom nearby moves 2.7 Å, into the empty site (so that the vacancy is then on that atom's site), and then has 1 C at 1.09 Å, and two C have formed a bond of 1.60 Å. At a charge of −1, one H atom nearby moves 2.1 Å, into the empty site (so that the vacancy is then on that atom's site), and then has 1 C at 1.08 Å, and one H and one O have formed a bond of 1.05 Å.", "By these energies the crystal can't form from H₂ and O₂ at 1000 K and 1 bar (−0.71 eV for H and −1.10 eV for O), so, of the growths that its competing phases allow, the one that needs the least of those gases is taken, whether or not it is the best. These energies put the crystal 169 meV per atom above its competing phases of other formulas, so it is taken as level with them, which narrows the chemical potentials' range or fixes them.", "At a charge of −1 the defect can capture a hole from the valence-band top, which frees 1.90 eV. The atoms then move, by 7.5 amu^½ Å in mass-weighted distance, and give 0.62 eV to phonons, so the emission peaks at 1.28 eV. Of that relaxation, 0.09 eV is the correction for the cell's size, mostly for the ions' polarisation beyond it. The motion and its forces are only those within the cell. By the forces that set off that motion, the phonons' mean energy is 59 meV, and so the Huang–Rhys factor is 10. That makes the band 0.45 eV wide at half its height in the cold, and 0.50 eV at 300 K. The two states' parabolas cross 0.66 eV up, which is the classical barrier to capture without light. Any error in HSE06's gap passes into these energies. Stiff modes rule the phonons' mean energy, and far softer ones the atoms' motion, so that Huang–Rhys factor can't be trusted. The hole is taken from its band's edge, though by this method it first traps itself in this crystal, by perhaps 0.26 eV, which would lower the zero-phonon line by as much. In our tests in GaN, this method's emission peaks were 0.15 to 0.9 eV too low.", "It didn't settle on every site, so a lower one may have been missed.", "No growth is in equilibrium with so unstable a crystal. Its own atoms' chemical potentials are on average 0.17 eV higher than those that are used, and one element's may be many times that, which would shift the formation energies, but not the levels.", "At a charge of +1, 0 and −1 the vacancy has moved from the site that is named to a neighbouring one, which may be of another kind. Only the nearest neighbours are listed, so longer bonds may be left out. HSE06 often makes so wide a gap too narrow, by a few tenths of an eV or, in the widest, by over 2 eV, so levels may lie further from one edge or both than is given, and one just inside the true gap may be missed. The edges' error also passes into the formation energies of charged states, and of those with a shallow or localised carrier.", "The remaining notes are on the crystal's structure and ground state.", "Its volume ends 5% smaller than in the measured structure from which it began. The calculation leaves out thermal and zero-point expansion."], "on_the_method": {"known_error": "This sort of defect wasn't checked systematically, but donors' levels deeper than 0.1 eV were 0.4 eV from measured ones on average, and anion vacancies' 0.6 eV; formation energies were 0.5 eV off for Schottky and Frenkel pairs, nearly all in halides, and a like calculation of neutral oxygen vacancies was 0.8 eV off."}}, "run_times": {"this_property": ["Our DFT code, r²SCAN single point, 2 runs (72 atoms): 7 s (18 k-points) and 13 s (60 k-points) on 16 vCPUs (AMD EPYC).", "Our DFT code, r²SCAN single point with band energies, 3 runs (72 atoms): from 7 s (36 k-points, bands at 4 k-points) to 21 s (18 k-points, bands at 68 k-points) on 16 vCPUs (AMD EPYC), summing to 36 s.", "Our DFT code, HSE06 single point (72 atoms, 18 k-points): 1.9 min on 32 vCPUs (AMD EPYC).", "Our DFT code, r²SCAN DFPT Γ-point phonons, permittivity and Born charges with their ground state (72 atoms, 24 k-points, further k-points of its own for the field's response): 3.5 min on 16 vCPUs (AMD EPYC).", "pydefect, finite-size charge corrections, 14 runs: 2 to 4 s each on 4 vCPUs (AMD EPYC), summing to 41 s.", "Its runs, timed or not, include those on the perfect crystal, and any on an element, but not those behind its hull of competing phases."]}}